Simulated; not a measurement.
{"material": "amorphous Hf₆₆Al₁₉Ti₁₅ oxide", "family": "amorphous high-κ oxides", "design": {"base": "Hf", "second": "Al", "second_percent": 19, "third": "Ti", "third_percent": 15, "fourth": null, "fourth_percent": 0, "nitrogen": 0}, "nominal_atomic_percent": {"Al": 6.54, "Hf": 22.72, "O": 65.58, "Ti": 5.16}, "method": "One cell of this glass, which learned potentials quenched from the melt and DFT then relaxed. One cell's values scatter about the glass's. Springs kept the hot anions from pairing. So fast a quench leaves more disorder than a real glass has, and the composition may really crystallise or unmix. VASP then calculated the cells in r²SCAN+rVV10 at one k-point, without spin. A cell counts as relaxed if no force is over 0.15 eV/Å. A learned potential proposes how the ions follow a strain or a field, and directions in which it slides are pinned. That can leave one cell's modulus a fifth too high. The moduli are Voigt's averages, an upper bound. Neighbours are counted within 1.32 times the cation's usual distance to its three nearest anions, and their means are over the cations. The mean bond length averages each kind of bond's median. The formation energy is from the elements' crystals and molecules, whose runs had their own cutoff and k-meshes, with no correction. The electrons' responses are plain r²SCAN's. The spectrum is of independent electrons on a finer mesh, with the empty bands raised by HSE06's shift. Tauc's line is fitted where α is 30,000 to 200,000 per cm, and no gap is given where it ends well below the cells' lowest transitions. The index is at 633 nm, from ε∞ in a finite field, with that spectrum's dispersion.", "check_against_measurements": {"summary": "Against measurements on dense films and bulk glasses of oxides and oxynitrides, this method's mean error, and its root-mean-square error in a change, were: density 1% low and 5% (45 cases); Young's modulus 18% low and 21% (29 cases); index 1% high and 3% (34 cases); dielectric constant κ 3% low and 37% (76 cases); Tauc gap 13% low and 23% (31 cases, and 1 with no value). Over amorphous materials of all sorts, they were 1% high and 2% for 50 bond lengths, and 1% high and 13% for 53 coordination numbers. No formation energy or thermal conductivity was compared.", "properties": {"density": {"bar": "met", "least_change_taken_as_resolved": "12%"}, "Young's modulus": {"bar": "missed, with an error in a change of 21% (23% among films), against a bar of 11% and 64% for predicting no change", "least_change_taken_as_resolved": "26%"}, "refractive index": {"bar": "missed, with an error in a change of 4.1% among films, against a bar of 3.5% and 19% for predicting no change", "least_change_taken_as_resolved": "7%"}, "dielectric constant κ": {"bar": "missed, with an error in a change of 37% (45% among films), against a bar of 15% and 90% for predicting no change", "least_change_taken_as_resolved": "57%"}, "Tauc gap": {"bar": "missed, with an error in a change of 23%, against a bar of 9% and 39% for predicting no change", "least_change_taken_as_resolved": "26%"}, "mean bond length": {"bar": "missed, with an error in a change of 2.7% among films, against a bar of 2% and 22% for predicting no change", "least_change_taken_as_resolved": "4%"}, "mean coordination number": {"bar": "missed, with an error in a change of 13% (15% among films), against a bar of 10% and 69% for predicting no change", "least_change_taken_as_resolved": "17%"}}}, "atoms_in_the_cell": {"Al": 6, "Hf": 23, "O": 65, "Ti": 5}, "density_g_per_cm3": 7.903, "youngs_modulus_gpa": 142.769, "mean_coordination": 6.147, "mean_bond_length_angstrom": 2.047, "formation_energy_ev_per_atom": -3.601, "static_dielectric_constant": 20.915, "refractive_index": 2.085, "tauc_gap_ev": 4.469, "bulk_modulus_gpa": 124.294, "shear_modulus_gpa": 54.552, "electronic_dielectric_constant": 4.21, "hse06_gap_between_levels_at_gamma_ev": 4.261, "failures": [], "structure_from_the_learned_potential": {"cubic_cell_side_angstrom": 10.58, "positions_angstrom": {"Al": [[7.426, 5.152, 8.122], [8.099, 5.45, 0.416], [5.281, 9.209, 2.849], [4.907, 8.745, 10.184], [9.949, 5.66, 6.753], [9.182, 3.351, 5.712]], "Hf": [[1.875, 4.656, 5.176], [9.393, 7.941, 9.167], [7.702, 5.116, 3.194], [2.091, 1.242, 6.8], [10.187, 3.192, 2.286], [5.97, 1.922, 2.156], [4.723, 6.11, 1.263], [6.582, 1.497, 6.933], [1.995, 9.217, 9.226], [9.592, 0.25, 7.207], [2.846, 3.445, 2.252], [4.54, 9.401, 6.473], [4.259, 3.617, 7.333], [1.238, 2.296, 9.976], [8.193, 0.25, 3.915], [8.025, 8.657, 1.612], [7.598, 8.223, 6.491], [8.255, 1.034, 10.489], [4.545, 6.427, 4.65], [9.999, 7.793, 4.106], [0.929, 0.22, 3.788], [4.426, 6.597, 8.007], [1.6, 5.699, 9.483]], "O": [[1.582, 0.193, 10.378], [0.336, 9.014, 7.934], [6.987, 9.155, 3.392], [3.653, 5.406, 6.232], [4.384, 10.51, 9.783], [0.375, 0.819, 5.764], [6.378, 1.149, 4.079], [0.935, 8.984, 4.987], [9.635, 9.44, 2.928], [4.829, 8.589, 8.368], [8.444, 1.708, 5.905], [4.544, 0.077, 2.042], [0.761, 7.035, 2.808], [1.837, 1.38, 2.356], [3.348, 4.971, 8.779], [9.036, 6.922, 5.733], [8.443, 4.519, 6.839], [9.844, 1.416, 3.378], [9.115, 3.975, 4.083], [2.629, 0.8, 4.787], [6.24, 1.709, 0.139], [3.271, 7.881, 5.786], [0.713, 7.885, 10.399], [8.508, 7.052, 2.983], [6.511, 10.093, 6.556], [7.664, 0.53, 1.864], [7.826, 4.503, 9.635], [3.189, 8.723, 0.339], [6.184, 5.485, 4.36], [0.928, 6.459, 5.826], [4.529, 7.52, 2.863], [2.589, 9.834, 7.325], [8.135, 1.209, 8.427], [8.474, 9.262, 7.964], [3.022, 2.178, 8.558], [1.884, 9.456, 2.389], [0.158, 4.098, 6.164], [1.23, 3.639, 1.009], [4.278, 2.438, 3.311], [7.802, 6.92, 8.102], [0.888, 3.961, 9.028], [4.453, 4.199, 1.299], [5.606, 2.468, 8.413], [4.38, 0.869, 6.63], [7.212, 3.315, 2.41], [0.489, 1.255, 8.223], [5.511, 2.834, 5.841], [10.404, 6.292, 8.38], [3.297, 2.039, 0.544], [4.947, 6.852, 10.018], [8.563, 7.159, 0.24], [9.227, 4.779, 1.585], [8.89, 9.57, 5.436], [6.055, 8.759, 0.983], [8.844, 9.687, 10.525], [2.689, 3.068, 6.095], [3.247, 5.168, 3.63], [2.531, 6.184, 0.796], [1.182, 3.672, 3.564], [5.729, 5.085, 7.712], [4.666, 9.856, 4.49], [5.679, 7.532, 6.167], [9.881, 2.043, 0.424], [6.69, 5.799, 1.474], [2.392, 7.294, 8.298]], "Ti": [[1.59, 8.119, 6.435], [4.567, 1.663, 9.785], [2.835, 0.129, 1.305], [1.685, 7.726, 1.447], [4.504, 1.237, 4.708]]}}, "structure_relaxed_by_dft": {"cubic_cell_side_angstrom": 10.523, "positions_angstrom": {"Al": [[7.404, 5.104, 8.108], [8.088, 5.469, 0.424], [5.313, 9.065, 2.743], [4.889, 8.672, 10.218], [9.915, 5.61, 6.726], [9.167, 3.337, 5.669]], "Hf": [[1.89, 4.647, 5.126], [9.413, 7.903, 9.124], [7.728, 5.199, 3.237], [2.033, 1.261, 6.686], [10.117, 3.221, 2.245], [5.891, 2.144, 2.168], [4.739, 5.966, 1.268], [6.475, 1.554, 6.683], [2.181, 9.065, 9.147], [9.481, 0.3, 7.115], [2.801, 3.467, 2.178], [4.508, 9.358, 6.476], [4.265, 3.599, 7.264], [1.185, 2.222, 9.872], [8.07, 0.323, 3.881], [8.069, 8.704, 1.595], [7.551, 8.166, 6.481], [8.151, 1.102, 10.389], [4.497, 6.483, 4.651], [9.968, 7.755, 4.131], [0.769, 0.211, 3.674], [4.368, 6.537, 8.025], [1.561, 5.53, 9.504]], "O": [[1.608, 0.116, 10.266], [0.441, 8.907, 7.922], [6.984, 9.128, 3.364], [3.629, 5.397, 6.22], [4.344, 10.456, 9.975], [0.307, 0.905, 5.654], [6.256, 1.189, 4.163], [0.889, 8.974, 4.994], [9.634, 9.45, 2.915], [4.455, 8.608, 8.449], [8.391, 1.711, 5.789], [4.47, 0.105, 2.261], [0.812, 6.968, 2.862], [1.712, 1.385, 2.256], [3.346, 4.871, 8.823], [8.96, 6.849, 5.686], [8.429, 4.48, 6.825], [9.708, 1.484, 3.318], [9.153, 4.064, 4.081], [2.507, 0.628, 4.691], [6.159, 1.818, 0.168], [3.224, 7.834, 5.817], [0.775, 7.762, 10.401], [8.516, 7.09, 2.935], [6.446, 9.978, 6.594], [7.575, 0.6, 1.847], [7.829, 4.457, 9.626], [3.211, 8.621, 0.437], [6.216, 5.679, 4.377], [0.884, 6.446, 5.76], [4.517, 7.411, 2.756], [2.585, 9.854, 7.253], [8.044, 1.224, 8.32], [8.513, 9.199, 7.896], [2.991, 2.055, 8.458], [1.834, 9.409, 2.341], [0.201, 4.066, 6.128], [1.209, 3.709, 0.883], [4.124, 2.379, 3.297], [7.787, 6.881, 8.088], [0.884, 3.848, 8.847], [4.66, 3.992, 1.413], [5.517, 2.281, 8.304], [4.405, 0.909, 6.238], [7.317, 3.321, 2.5], [0.448, 1.228, 8.134], [5.696, 3.186, 5.95], [10.352, 6.214, 8.365], [3.204, 2.066, 0.516], [5.003, 6.824, 10.011], [8.528, 7.178, 0.247], [9.23, 4.846, 1.584], [8.799, 9.527, 5.371], [6.063, 8.783, 1.009], [8.807, 9.716, 10.441], [2.69, 3.054, 6.007], [3.3, 5.152, 3.603], [2.603, 6.02, 0.867], [1.201, 3.674, 3.494], [5.69, 5.054, 7.842], [4.651, 9.461, 4.429], [5.593, 7.468, 6.345], [9.81, 2.052, 0.394], [6.703, 5.766, 1.501], [2.336, 7.133, 8.288]], "Ti": [[1.531, 8.086, 6.433], [4.513, 1.668, 9.736], [2.779, 0.12, 1.254], [1.739, 7.615, 1.486], [4.281, 0.815, 4.287]]}}, "run_times": ["melt and quench on the learned potential PET-MAD-S 1.6 (with VASP's single points, to correct its pressure), 6 runs (96 to 101 atoms): 4,054 to 19,964 s each on 4 vCPUs (AMD EPYC, Intel Xeon).", "r²SCAN+rVV10 relaxation in VASP, 6 runs (96 to 101 atoms): 464 to 2,108 s each on 16 vCPUs (AMD EPYC, Intel Xeon).", "r²SCAN response to a field in VASP, 4 runs (96 to 101 atoms): 1,129 to 1,856 s each on 16 vCPUs (AMD EPYC).", "r²SCAN+rVV10 force constants in VASP, 4 runs (96 to 101 atoms): 753 to 1,226 s each on 16 vCPUs (AMD EPYC).", "r²SCAN+rVV10 elastic constants in VASP, 6 runs (96 to 101 atoms): 1,473 to 3,619 s each on 16 vCPUs (AMD EPYC).", "HSE06 levels in VASP, 4 runs (96 to 101 atoms): 159 to 281 s each on 16 vCPUs (AMD EPYC, Intel Xeon).", "r²SCAN optical spectrum in VASP, 4 runs (96 to 101 atoms): 527 to 1,198 s each on 16 vCPUs (AMD EPYC)."]}